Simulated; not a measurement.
{"title": "On amorphous HfOF₂, one Hf atom takes 2 CH₃ in exchange for the surface's halide", "sort": "ligand exchange", "process": "A model of a step in thermal atomic layer etching. Materials and reagents are varied systematically, so this pair needn't be a known or workable etch.", "surface": "amorphous HfOF₂. The reacting atom is one of the top Hf atoms, chosen for its bonds to F. As prepared it has 6 F as neighbours, of which 1 F is terminal. But the starting surface here is a rebuilt form that a search found, 0.24 eV below the prepared one in r²SCAN+rVV10, in which the Hf atom has moved 2.1 Å and has 6 F and 1 O as neighbours.", "notation": "Each energy is that of its equation's right side less the left, so it's negative where energy is released. What isn't in square brackets is a gas.", "series": [{"series": "On fluorides and fluorinated surfaces, a metal atom takes 2 CH₃ in exchange for the surface's halide", "what_changes": "the surface", "here": "amorphous HfOF₂"}, {"series": "On amorphous HfOF₂, one Hf atom takes 2 of an anionic ligand in exchange for the surface's halide", "what_changes": "the ligand", "here": "CH₃"}, {"series": "On amorphous HfOF₂, one Hf atom takes one CH₃ after another", "what_changes": "their number", "here": 2}], "method": {"slab": "The slab is the lowest of 16 melts that were quenched within about 25 ps by the learned potential PET-MAD with D3(BJ). Both its sides were relaxed in r²SCAN+rVV10 before its lowest atoms were held. For this record DFT relaxed all but the 36 held atoms of the slab's 104 (Hf₂₆O₂₆F₅₂), in a periodic cell of 11.80 by 11.80 Å at 90° (1.39 nm²) that is 32.5 Å high.", "dft": "Plane-wave PAW DFT in our DFT code, with a cutoff of 570 eV (around which the plane waves fade out), the Γ point alone, Gaussian smearing of 0.02 eV and a dipole correction. Each gas is one molecule in a box, at the same cutoff. Structures were converged on r²SCAN+rVV10's own forces, to 0.03 eV/Å unless a doubt says otherwise, by our optimiser, in which a learned potential only chooses the next point. Each energy is then a single point with a search for lower electronic states, magnetic ones included. The values in HSE06-D3(BJ), rev-vdW-DF2, RPBE and ωB97M-V are such single points on r²SCAN+rVV10's structures, and not those methods' own minima or saddles. RPBE has no dispersion term, so can put a state that dispersion binds, as it does a large adsorbed molecule, far too high.", "search": "Each changed surface was searched with the potential PET-MAD-S 1.6, learned from r²SCAN without spin, with D3(BJ) added, in 144 to 624 relaxations from random starts, short hot dynamics, ligands placed anew and hops of anions. Only forms in which every ligand is whole and bonded to the reacting atom, and no other metal atom has moved by over 1.6 Å, were counted. Those counts include a deeper search, from new starts and with more moves of anions, for the surface with 2 CH₃ on its Hf atom and 2 F fewer and the surface without its Hf atom and 4 F. The vacancy was also searched without the limit on moves, which gained 0.1 eV at most. More starts were then made from these states' forms and their relatives' (with other ligands, or more or fewer, on this slab or a like one), and most were first relaxed and ranked with a second learned potential. Such a start led DFT to the given form of [the starting surface], [the surface with 1 CH₃ on its Hf atom and 1 F fewer] and [the surface with 2 CH₃ on its Hf atom and 2 F fewer]. This record's counts and times leave out that ranking, and the starts that weren't kept. Molecules' shapes and spins were searched with the learned potential OrbMol-v2. DFT relaxed the lowest one or few of each, and its own lowest is given. A lower form may exist."}, "known_errors": ["This sort missed our check against the temperatures at which chlorosilanes and TiCl₄ begin to etch fluoride powders, which tests only an order. Over 17 cases, the energy of an atom's whole removal from one flat face in r²SCAN+rVV10 put 28 of 38 like pairs (74%) in the measured order, where the mark was 75% and chance gives 50%. Those cases rest on seven slabs, and no other ligand or sort of surface was tested.", "A search with twice the effort and another seed led DFT to a form of one of the changed surfaces over 0.1 eV lower in 11 of 46 repeated cases (by up to 1.33 eV). Those repeats were made without any deeper search. On halides, slabs with 1.5 to 2.1 times the atoms changed 12 cases' energies by 0.076 eV on average (2.1% of their mean size), and by at most 0.22. VASP, on the same structures and where it found the same total moments, changed 26 cases' energies by 0.035 eV on average (1.3% of their mean size), and by at most 0.18. A finer k-mesh changed 24 cases' energies by 0.007 eV on average (0.2% of their mean size), and by at most 0.08.", "With two or more ligands on the atom, one search alone can miss a far lower form. ", "Molecules and crystals passed our check of the changes between like cases, against measured or tabulated enthalpies, which include the vibrations that these energies lack. r²SCAN+rVV10's mean errors, with their shares of the enthalpies' mean size, were 0.17 eV (5%) for 19 sublimations of halides, 0.10 eV (9%) for 13 gaseous dimers and adducts, 0.31 eV (33%) for 9 gas reactions that each exchange two to four F for Cl (half of it from InF₃ alone) and 0.33 eV (35%) for 4 reactions that form gaseous acetylacetonates. In the first two groups its values mostly lie above the enthalpies. On r²SCAN+rVV10's structures the four shares were 4, 8, 50 and 52% in HSE06-D3(BJ); 11, 10, 39 and 46% in rev-vdW-DF2; 43, 42, 41 and 53% in RPBE; 4, 5, 35 and 24% in ωB97M-V.", "Energies are electronic ones, extrapolated to no smearing, with no zero-point, thermal or entropy terms and no spin–orbit coupling. They hold for this slab and coverage, and the slab's size wasn't varied for this case.", "These are differences between minima. No barrier was calculated, nor any decomposition of the ligands, and each gas is the one written molecule, though some would condense or form larger ones."], "doubts": ["An amorphous surface has many unlike sites, and this is one site of one small model."], "values": [{"quantity": "energy to take up the last ligand from its acid", "definition": "[the surface with 1 CH₃ on its Hf atom and 1 F fewer] + CH₄ → [the surface with 2 CH₃ on its Hf atom and 2 F fewer] + HF", "eV": {"r²SCAN+rVV10": 2.5, "HSE06-D3(BJ)": 2.29, "rev-vdW-DF2": 2.37, "ωB97M-V": 2.46}}, {"quantity": "energy for the atom to leave with its ligands", "definition": "[the surface with 2 CH₃ on its Hf atom and 2 F fewer] → [the surface without its Hf atom and 4 F] + HfF₂(CH₃)₂", "eV": {"r²SCAN+rVV10": 2.96, "HSE06-D3(BJ)": 2.52, "rev-vdW-DF2": 2.08, "RPBE": -0.2, "ωB97M-V": 3.03}, "agreement": "The 4 methods with dispersion agree on the sign, and span 0.95 eV, or 32% of r²SCAN+rVV10's value. RPBE, without dispersion, has the opposite sign to r²SCAN+rVV10."}, {"quantity": "energy for the atom to leave as its plain halide", "definition": "[the starting surface] → [the surface without its Hf atom and 4 F] + HfF₄", "eV": {"r²SCAN+rVV10": 3.19, "HSE06-D3(BJ)": 2.64, "rev-vdW-DF2": 2.25, "ωB97M-V": 3.29}}, {"quantity": "energy of the whole removal from this site", "definition": "[the starting surface] + 2 CH₄ → [the surface without its Hf atom and 4 F] + HfF₂(CH₃)₂ + 2 HF", "eV": {"r²SCAN+rVV10": 7.89, "HSE06-D3(BJ)": 7.09, "rev-vdW-DF2": 6.82, "ωB97M-V": 7.84}}, {"quantity": "energy to take up the last ligand from another reagent", "definition": "[the surface with 1 CH₃ on its Hf atom and 1 F fewer] + Al(CH₃)₃ → [the surface with 2 CH₃ on its Hf atom and 2 F fewer] + AlF(CH₃)₂", "eV": {"r²SCAN+rVV10": 0.33, "HSE06-D3(BJ)": 0.25, "rev-vdW-DF2": 0.27, "RPBE": 0.5, "ωB97M-V": 0.35}, "agreement": "The 4 methods with dispersion agree on the sign, and span 0.10 eV, or 30% of r²SCAN+rVV10's value. RPBE, without dispersion, has the same sign as r²SCAN+rVV10."}, {"quantity": "energy of the whole removal from this site by that reagent", "definition": "[the starting surface] + 2 Al(CH₃)₃ → [the surface without its Hf atom and 4 F] + HfF₂(CH₃)₂ + 2 AlF(CH₃)₂", "eV": {"r²SCAN+rVV10": 3.55, "HSE06-D3(BJ)": 3.01, "rev-vdW-DF2": 2.61, "ωB97M-V": 3.61}}], "notes": ["In the search for the surface with 2 CH₃ on its Hf atom and 2 F fewer, the learned potential met a form 0.93 eV below the given one, in which a ligand broke up or bonded to another atom than a metal's, and which DFT didn't calculate. That potential is unreliable where electrons pass to such a metal: it put a hydride on ZrF₄ 2.2 eV lower with its H moved to an F, which in r²SCAN+rVV10 is 2.7 eV higher.", "With 2 CH₃, a form with a ligand on a neighbouring atom may lie lower.", "With 2 CH₃, 1 of the surface's own F has gone to a new site, and that state's energy includes this, on which the methods can differ much."], "states": {"about": "All of these are r²SCAN+rVV10's, unless a key names another method. An atom's number is its place in the cell, and a bonded neighbour is any atom within about 1.3 times the sum of the covalent radii. A slab's gap and edges are those of the whole thin slab at its k-points, surface states and underside included, so they aren't the material's own. Where a molecule has no bound empty level, its LUMO is a state of its box. The dipole is the whole cell's, and is positive where its positive end is on top. Numbers differ from state to state. Positions are those of the reacting atom, its ligands and their bonded neighbours, or of the atoms around a vacancy, with the vacuum along +z.", "each": [{"state": "the starting surface", "formula": "Hf₂₆O₂₆F₅₂", "other_starts_relaxed_by_dft_lie_higher_by_eV": [0.24], "bonded_neighbours_Å": {"Hf59": "F48 1.88, F13 2.02, F25 2.12, F28 2.12, F46 2.13, F42 2.18, O89 2.20"}, "bonds_that_tie_it_to_the_surface_Å": {"Hf59": [2.02, 2.12, 2.12, 2.13, 2.18, 2.2]}, "bader_charges_e": {"Hf59": 2.86}, "gap_eV": {"r²SCAN+rVV10": 4.99, "HSE06-D3(BJ)": 6.2}, "band_edges_from_the_vacuum_eV": {"r²SCAN+rVV10": {"highest_filled": -8.75, "lowest_empty": -3.75}, "HSE06-D3(BJ)": {"highest_filled": -9.54, "lowest_empty": -3.34}}, "dipole_e_Å": -0.16, "positions_Å": "F13 4.50 -0.51 15.27; F25 7.27 -3.07 15.65; F28 6.74 0.88 15.06; F42 4.94 -2.58 16.37; F46 8.11 -1.32 14.35; F48 6.92 -0.79 17.37; Hf59 6.40 -1.14 15.60; O89 5.67 -2.30 13.86"}, {"state": "the surface with 1 CH₃ on its Hf atom and 1 F fewer", "formula": "Hf₂₆CH₃O₂₆F₅₁", "other_starts_relaxed_by_dft_lie_higher_by_eV": [0.21, 0.46, 0.54, 0.83], "bonded_neighbours_Å": {"Hf58": "F13 2.01, F28 2.10, F45 2.12, F25 2.14, F47 2.23, C104 2.17, O88 2.25"}, "bonds_that_tie_it_to_the_surface_Å": {"Hf58": [2.01, 2.1, 2.12, 2.14, 2.23, 2.25]}, "ligands'_bonds_to_metal_atoms_Å": ["CH₃: C104–Hf58 2.17"], "rise_from_its_starting_place_Å": -0.02, "bader_charges_e": {"Hf58": 2.72, "C104": -0.55, "sum over the ligands": -0.51}, "gap_eV": {"r²SCAN+rVV10": 3.76, "HSE06-D3(BJ)": 4.82}, "dipole_e_Å": 0.06}, {"state": "the surface with 2 CH₃ on its Hf atom and 2 F fewer", "formula": "Hf₂₆C₂H₆O₂₆F₅₀", "other_starts_relaxed_by_dft_lie_higher_by_eV": [0.27, 0.43, 0.47, 0.54, 0.54, 0.83], "bonded_neighbours_Å": {"Hf57": "F13 2.01, F28 2.04, F25 2.21, O87 2.12, C107 2.17, C103 2.41"}, "bonds_that_tie_it_to_the_surface_Å": {"Hf57": [2.01, 2.04, 2.12, 2.21]}, "ligands'_bonds_to_metal_atoms_Å": ["CH₃: C103–Hf54 2.36, C103–Hf57 2.41", "CH₃: C107–Hf57 2.17"], "rise_from_its_starting_place_Å": -0.12, "bader_charges_e": {"Hf57": 2.63, "C103": -0.7, "C107": -0.54, "sum over the ligands": -1.05}, "gap_eV": {"r²SCAN+rVV10": 4.21, "HSE06-D3(BJ)": 5.25}, "band_edges_from_the_vacuum_eV": {"r²SCAN+rVV10": {"highest_filled": -7.61, "lowest_empty": -3.4}, "HSE06-D3(BJ)": {"highest_filled": -8.27, "lowest_empty": -3.02}}, "dipole_e_Å": 0.05}, {"state": "CH₄", "formula": "CH₄", "bonded_neighbours_Å": {"H1": "C2 1.09"}, "bader_charges_e": {"H1": -0.01, "C2": 0.02}}, {"state": "HF", "formula": "HF", "bonded_neighbours_Å": {"H1": "F2 0.92"}, "bader_charges_e": {"H1": 0.72, "F2": -0.72}}, {"state": "the surface without its Hf atom and 4 F", "formula": "Hf₂₅O₂₆F₄₈", "other_starts_relaxed_by_dft_lie_higher_by_eV": [0.02, 0.18, 0.25, 0.31], "bonded_neighbours_Å": {"O84": "Hf52 2.00, Hf49 2.10, Hf50 2.25", "F23": "Hf49 1.91", "Hf52": "F45 1.90, F11 2.25, O84 2.00, O91 2.01, O81 2.18, O86 2.30", "F26": "Hf61 1.88", "Hf49": "F23 1.91, F5 2.12, O99 2.01, O85 2.07, O84 2.10, O98 2.19", "Hf61": "F26 1.88, F47 2.04, F34 2.06, F6 2.07, F33 2.09, F9 2.13, F17 2.20", "F44": "Hf70 1.89", "Hf54": "O81 2.01, O96 2.01, O99 2.02, O94 2.08, F24 2.04, F36 2.16"}, "gap_eV": {"r²SCAN+rVV10": 5.14, "HSE06-D3(BJ)": 6.32}, "dipole_e_Å": -0.27, "positions_Å": "F23 4.69 -2.60 16.43; F26 7.35 1.70 15.04; F44 -0.54 -2.48 16.90; Hf49 3.75 -2.59 14.77; Hf52 7.45 -3.10 13.52; Hf54 4.78 -5.40 12.50; Hf61 6.44 1.83 13.40; O84 5.61 -2.37 13.82"}, {"state": "HfF₂(CH₃)₂", "formula": "HfC₂H₆F₂", "bonded_neighbours_Å": {"Hf1": "F2 1.89, F3 1.89, C4 2.18, C8 2.18"}, "bader_charges_e": {"Hf1": 2.5, "F2": -0.71, "F3": -0.71, "C4": -0.55, "C8": -0.55}, "homo_lumo_gap_eV": {"r²SCAN+rVV10": 5.44, "HSE06-D3(BJ)": 6.42}, "positions_Å": "Hf1 7.16 7.90 8.05; F2 6.12 6.64 7.11; F3 6.57 9.69 7.92; C4 7.23 7.33 10.16; H5 6.26 7.44 10.66; H6 7.54 6.29 10.28; H7 7.94 7.96 10.71; C8 9.23 7.78 7.36; H9 9.34 7.98 6.28; H10 9.87 8.50 7.88; H11 9.65 6.79 7.55"}, {"state": "HfF₄", "formula": "HfF₄", "bonded_neighbours_Å": {"Hf1": "F5 1.89, F2 1.89, F4 1.89, F3 1.89"}, "bader_charges_e": {"Hf1": 2.78, "F5": -0.69}}, {"state": "Al(CH₃)₃", "formula": "AlC₃H₉", "bonded_neighbours_Å": {"Al1": "C2 1.95, C10 1.95, C6 1.95"}, "bader_charges_e": {"Al1": 2.35, "C10": -0.75}}, {"state": "AlF(CH₃)₂", "formula": "AlC₂H₆F", "bonded_neighbours_Å": {"Al1": "F2 1.66, C3 1.94, C7 1.94"}, "bader_charges_e": {"Al1": 2.41, "F2": -0.89, "C7": -0.77}}]}, "run_times": ["r²SCAN+rVV10 relaxation in our DFT code, with the learned potential PET-MAD choosing the steps, 26 runs (99 to 110 atoms): 48 to 355 s each on 16 vCPUs (AMD EPYC, AMD EPYC 9755, Intel Xeon, Intel Xeon 6975P-C).", "r²SCAN+rVV10 single point in our DFT code, with a search for lower electronic states, 26 runs (99 to 110 atoms): 113 to 937 s each on 16 vCPUs (AMD EPYC, AMD EPYC 9755, Intel Xeon).", "search for low forms with the learned potential PET-MAD and D3(BJ), 7 runs (99 to 110 atoms): 1,295 to 4,129 s each on 16 vCPUs (AMD EPYC, Intel Xeon).", "search for low forms with the learned potential PET-MAD and D3(BJ) (104 atoms): 1,740 s on 32 vCPUs (AMD EPYC).", "rev-vdW-DF2 single point in our DFT code, with a search for lower electronic states, 5 runs (99 to 110 atoms): 53 to 162 s each on 16 vCPUs (AMD EPYC, AMD EPYC 9755).", "RPBE single point in our DFT code, with a search for lower electronic states, 5 runs (99 to 110 atoms): 50 to 140 s each on 16 vCPUs (AMD EPYC, AMD EPYC 9755, Intel Xeon).", "HSE06-D3(BJ) single point in our DFT code, with a search for lower electronic states, 3 runs (104 to 110 atoms): 24 to 30 s each on one H100.", "ωB97M-V single point in our DFT code, with a search for lower electronic states, 3 runs (104 to 110 atoms): 55 to 67 s each on one H100.", "search for a molecule's low forms with the learned potential OrbMol-v2, 6 runs (2 to 13 atoms): 12 to 18 s each on 8 vCPUs (AMD EPYC, Intel Xeon).", "r²SCAN+rVV10 relaxation of a molecule in our DFT code, with the learned potential OrbMol-v2 choosing the steps, 6 runs (2 to 13 atoms): 12 to 43 s each on 16 vCPUs (AMD EPYC).", "r²SCAN+rVV10 single point of a molecule in our DFT code, with a search for lower electronic states, 6 runs (2 to 13 atoms): 32 to 62 s each on 8 vCPUs (AMD EPYC).", "rev-vdW-DF2 single point of a molecule in our DFT code, with a search for lower electronic states, 6 runs (2 to 13 atoms): 18 to 36 s each on 8 vCPUs (AMD EPYC).", "RPBE single point of a molecule in our DFT code, with a search for lower electronic states, 6 runs (2 to 13 atoms): 9 to 50 s each on 8 vCPUs (AMD EPYC).", "HSE06-D3(BJ) single point of a molecule in our DFT code, with a search for lower electronic states, 4 runs (2 to 13 atoms): 19 to 41 s each on 8 vCPUs (AMD EPYC).", "ωB97M-V single point of a molecule in our DFT code, with a search for lower electronic states, 2 runs (2 to 5 atoms): 66 to 72 s each on 8 vCPUs (AMD EPYC).", "HSE06-D3(BJ) single point in our DFT code, with a search for lower electronic states, 2 runs (99 atoms): 599 to 848 s each on 16 vCPUs (AMD EPYC, Intel Xeon).", "ωB97M-V single point in our DFT code, with a search for lower electronic states, 2 runs (99 atoms): 1,665 to 1,842 s each on 16 vCPUs (AMD EPYC).", "HSE06-D3(BJ) single point of a molecule in our DFT code, with a search for lower electronic states, 2 runs (5 to 11 atoms): 11 to 14 s each on one H200.", "ωB97M-V single point of a molecule in our DFT code, with a search for lower electronic states, 3 runs (10 to 13 atoms): 19 to 22 s each on one H200.", "ωB97M-V single point of a molecule in our DFT code, with a search for lower electronic states (5 atoms): 17 s on one H100.", "a run of our DFT code that needed more memory, 2 runs (10 to 13 atoms): 31 to 49 s each on 8 vCPUs (AMD EPYC)."]}